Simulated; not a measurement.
{"formula": "La3Ga2Sn3", "space_group": "Cmcm", "property": "surface energy and work function", "of": {"face": "(0 0 1)", "terminations": ["LaSn3, with Ga at 2.06 Å beneath it as cut", "Ga, with 2 La at 0.51 Å beneath it as cut"]}, "method": {"name": "r²SCAN on a slab", "program": "dft", "known_error": "In our r²SCAN tests, work functions were 0.2 eV too low on average and up to 0.7 (37 faces of 16 crystals), and five elements' mean surface energies within 21% of measurement; compounds' are untested."}, "notes": ["The surface stress is rough: in our test on one face of a metal, it went from 0.8 to 1.9 N/m with the mesh and the thickness.", "The slab's two sides differ, so its energy and stress are their means, and any pair of numbers is in the order of the terminations.", "The slab is bare and stoichiometric. A learned potential (PET-OMat) chose its cut and starting positions, from which r²SCAN relaxed it, with its middle held. A reconstruction may have been missed, and no other thickness was tried.", "The values leave out spin–orbit coupling."], "values": {"mean_surface_energy_J_per_m2": 1.06, "work_function_eV": [3.79, 3.26], "mean_tensile_surface_stress_averaged_over_directions_N_per_m": 1.2, "outer_atoms_move_out_from_slab_middle_A": [{"La": 0.02, "Sn": {"least": -0.08, "greatest": 0.24}}, {"Ga": -0.12}]}, "structure": {"cell": {"a": 10.301, "b": 8.311, "c": 10.269}, "sites": [["La", "4c", 0, 0.1409, 0.25], ["La", "8e", 0.2964, 0, 0], ["Ga", "8f", 0, 0.192, 0.5492], ["Sn", "4c", 0, 0.5332, 0.25], ["Sn", "8g", 0.1966, 0.79, 0.25]], "relaxed_in": "r²SCAN", "starting_structure": "a guess, made by putting other elements into another crystal's structure, and relaxing or resizing it with learned potentials", "slab": {"atoms": 16, "thickness_A": 10.3, "surface_cell": {"a": 6.62, "b": 6.62, "gamma": 102.2}}}, "ground_state": {"method": "r²SCAN", "program": "dft", "energy_above_hull_meV_per_atom": 14, "magnetic_order": "none"}, "notes_on_the_results": {"notes": ["The cut breaks 14.0 La–Sn (3.27 to 3.52 Å), 7.0 Ga–Sn (2.89 to 3.08 Å) and 4.7 La–Ga (3.10 to 3.45 Å) bonds per nm², for the two new faces together.", "Another cut of this face gives 1.13 J/m², as the mean of its two sides."]}, "run_times": {"this_property": ["The learned potential PET-OMat, first guess at the structure, which DFT may not use (16 atoms): 11 s on 4 vCPUs (AMD EPYC).", "The learned potential PET-OMat, screening and relaxations of candidate slabs, 3 runs (at most 112 atoms): from 28 s (1 face) to 4.1 min (14 faces) on 16 vCPUs, summing to 5.7 min.", "r²SCAN relaxation in a fixed cell, 6 runs (cell with vacuum): from 21 s (16 atoms, 36 k-points, 6 steps) to 2.4 min (32 atoms, 18 k-points, 6 steps) on 16 vCPUs, summing to 8.2 min.", "r²SCAN single point, 10 runs: from 18 s (16 atoms, 81 k-points, cell with vacuum) to 2.4 min (32 atoms, 42 k-points, cell with vacuum) on 16 vCPUs, summing to 12 min.", "Together these used 6.8 vCPU-hours.", "These runs were for 6 cuts of its faces together."]}}